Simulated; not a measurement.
{"formula": "SrAg2P4O12", "space_group": "P4/nbm", "property": "refractive index and optical absorption", "method": {"name": "r²SCAN by independent particles, moved to HSE06's gap, without excitons, local fields, phonons or spin–orbit coupling", "program": "dft", "known_error": "In our tests on 54 crystals with direct gaps over 1.2 eV, it missed the refractive index measured below the gap by 3% on average, while Abbe numbers were about a quarter too high, and absorption near the edge was often only half the measured."}, "notes": ["The remaining notes are on the crystal's structure and ground state.", "r²SCAN puts Cu's and Ag's filled d levels too high, so such a compound's gap is typically 0.8 to 1.5 eV too narrow, and can close."], "structure": {"origin_choice": 2, "cell": {"a": 9.918, "c": 5.122}, "sites": [["Ag", "4e", 0, 0, 0], ["Sr", "2a", 0.25, 0.25, 0], ["P", "8l", 0.5374, 0.25, 0.5], ["O", "8m", 0.1397, 0.8603, 0.3799], ["O", "16n", 0.0378, 0.1929, 0.2744]], "relaxed_in": "r²SCAN", "starting_structure": "a guess, made by putting other elements into another crystal's structure, and relaxing or resizing it with learned potentials"}, "values": {"refractive_index_at_long_wavelengths": 1.66, "electronic_permittivity": 2.76, "refractive_index_at_589_nm": 1.67, "refractive_index_at_589_nm_by_polarisation": {"across c": 1.67, "along c": 1.69}, "birefringence_at_long_wavelengths": 0.023, "birefringence_at_589_nm": 0.024, "abbe_number": 69, "onset_of_direct_absorption_at_1_per_μm_eV": 5.83, "onset_above_band_gap_eV": 1.22, "onset_of_direct_absorption_at_10_per_μm_eV": 7.73, "direct_absorption_at_589_nm_per_μm": 0, "efficiency_of_an_ideal_solar_cell_0.5_μm_thick_by_direct_absorption_percent": 0.0}, "ground_state": {"method": "r²SCAN", "program": "dft", "energy_above_hull_meV_per_atom": 0, "magnetic_order": "none"}, "notes_on_the_results": {"notes": ["Every transition is moved up by 1.38 eV, which makes the least direct gap 4.64 eV, as in HSE06. The band gap in HSE06 is 4.61 eV, and without phonons nothing is absorbed between the two.", "The transition across r²SCAN's least direct gap, at Γ, is forbidden or nearly so: its Kane energy 2|p|²/m is under 0.01 eV. The first transition at that point whose mean Kane energy is 1 eV or more lies 2.30 eV higher.", "Direct absorption that is under 1 per μm, but can still matter in a thick piece, begins at the least direct gap of 4.64 eV.", "The polarisations' onsets lie close together: their spread, from where one reaches 1 per μm to where all do, is 0.01 eV.", "Up to 12 eV, the mean ε₂, smoothed by 0.1 eV, has peaks of 0.28 at 6.6 eV, 1.6 at 8.8 eV and 4.0 at 11.8 eV.", "The onsets share the error of HSE06's gap. In our tests on crystals other than halides to which it gave 4 to 6 eV, HSE06 missed 14 measured band gaps by 0.4 eV on average, nearly always too narrow, and 28 edges of absorption by as much, either way."]}, "run_times": {"this_property": ["HSE06 single point with band energies (38 atoms, 12 k-points, bands at 4 k-points): 52 s on 16 vCPUs (AMD EPYC).", "r²SCAN single point with independent-particle optics, 2 runs (38 atoms, 32 k-points): 49 s (1 k-point for the optics, 69 empty bands) and 17 min (120 empty bands, k·p interpolation between the k-points) on 4 vCPUs (AMD EPYC).", "Together these used 86 vCPU-minutes."]}}